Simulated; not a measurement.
{"formula": "Ti4NbIr5", "space_group": "P4/mmm", "property": "electric field gradients and quadrupole couplings", "method": {"name": "r²SCAN", "program": "dft", "known_error": "These runs use's own PAW data, which differ from the ground state's."}, "notes": ["The gradients are for atoms at rest. Vzz is the tensor's principal value of largest size. A coupling is the size of eQVzz/h, for the isotope's tabulated quadrupole moment Q (Stone, IAEA, INDC(NDS)-0833, 2021). A site's number counts its element's sites in the structure's order.", "Spin–orbit coupling is left out, which can move the gradients at and beside Ir. In our tests it moved some heavy elements' by next to nothing, and Bi's in Bi₂Se₃ by over half."], "caution": "Some of these results are doubtful; see the notes after them.", "structure": {"cell": {"a": 2.921, "c": 17.664}, "sites": [["Ti", "2g", 0, 0, 0.2044], ["Ti", "2g", 0, 0, 0.4009], ["Nb", "1a", 0, 0, 0], ["Ir", "1d", 0.5, 0.5, 0.5], ["Ir", "2h", 0.5, 0.5, 0.1122], ["Ir", "2h", 0.5, 0.5, 0.3001]], "relaxed_in": "r²SCAN", "starting_structure": "a calculated one from the Alexandria database"}, "values": {"sites": {"Ti1": {"Vzz_1e21_V_per_m2": 0.69, "asymmetry": 0.0, "isotope": "49Ti", "quadrupole_coupling_size_MHz": 4.13, "highest_NQR_line_MHz": 0.885}, "Ti2": {"Vzz_1e21_V_per_m2": -0.63, "asymmetry": 0.0, "isotope": "49Ti", "quadrupole_coupling_size_MHz": 3.75, "highest_NQR_line_MHz": 0.804}, "Nb": {"Vzz_1e21_V_per_m2": -0.99, "asymmetry": 0.0, "isotope": "93Nb", "quadrupole_coupling_size_MHz": 7.69, "highest_NQR_line_MHz": 1.28}, "Ir1": {"Vzz_1e21_V_per_m2": 11.8, "asymmetry": 0.0, "Vzz_axis": "along c", "isotope": "191Ir", "quadrupole_coupling_size_MHz": 232, "highest_NQR_line_MHz": 116}, "Ir2": {"Vzz_1e21_V_per_m2": 1.27, "asymmetry": 0.0, "Vzz_axis": "along c", "isotope": "191Ir", "quadrupole_coupling_size_MHz": 25.1, "highest_NQR_line_MHz": 12.6}, "Ir3": {"Vzz_1e21_V_per_m2": 7.22, "asymmetry": 0.0, "Vzz_axis": "along c", "isotope": "191Ir", "quadrupole_coupling_size_MHz": 142, "highest_NQR_line_MHz": 71.2}}}, "ground_state": {"method": "r²SCAN", "program": "dft", "energy_above_hull_meV_per_atom": 37, "magnetic_order": "none"}, "notes_on_the_results": {"notes": ["At Ir2, a coarser mesh of k-points changes the gradient by 16%.", "By Löwdin's projections in the DFT code, Ir1's d orbitals hold 8.01 electrons, and dxy + dx²−y² − (dxz + dyz)/2 − dz² is −0.11, with z along the axis of Vzz; Ir2's d orbitals hold 7.95 electrons, and dxy + dx²−y² − (dxz + dyz)/2 − dz² is −0.06, with z along the axis of Vzz; Ir3's d orbitals hold 7.99 electrons, and dxy + dx²−y² − (dxz + dyz)/2 − dz² is −0.08, with z along the axis of Vzz. These counts move charge from anions to cations, so they compare only between sites with like neighbours, and to about 0.03 electron. A positive imbalance makes Vzz more positive, but uneven p orbitals, which aren't counted, often outweigh it.", "The gradient at Ir1, Ir2 and Ir3 is less sure than the known error says.", "At Ti1, Ti2 and Nb, a coarser mesh of k-points may change the gradient by up to a quarter, or by 0.04 × 10²¹ V/m² where it is small."]}, "run_times": {"this_property": ["r²SCAN single point with electric field gradients (10 atoms, 2,646 k-points): 2.7 min on 4 vCPUs (Intel Xeon).", "r²SCAN single point with electric field gradients on a coarser k-mesh as a check (10 atoms, 1,296 k-points): 74 s on 4 vCPUs (Intel Xeon).", "r²SCAN single point (10 atoms, 576 k-points): 29 s on 4 vCPUs (AMD EPYC).", "Together these used 18 vCPU-minutes."]}}